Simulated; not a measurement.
{"formula": "NiPd5Se8", "space_group": "F-43m", "property": "relaxed structure and formation energy", "method": {"name": "r²SCAN", "program": "dft", "known_error": "On compounds other than oxides and halides in our tests, it missed measured formation enthalpies by 0.06 eV per atom and volumes by 1.6% on average. Its competing phases and elements may have used any of our builds. Put on one zero, their energies agreed within 0.13 meV per atom in nine of ten, but about one magnetic run in fifty ended in another state."}, "notes": ["A learned potential took the relaxation's first steps, and DFT finished it. No distortion of lower symmetry was looked for, except any that an order of spins or orbitals brings, so the crystal may be unstable against one.", "The hull is built from a list of measured and predicted phases of these elements, in the same method. Most of those were relaxed by a learned potential and then loosely by DFT, which in a few left the potential's cell as it was.", "In our tests the cohesive energies of 22 transition metals missed by 0.4 eV per atom on average, and a compound carries its elements' errors in proportion.", "The states at the Fermi level are averaged over about 0.1 eV.", "A label such as Pd1 counts that element's sites, in the structure's order.", "The formation energy is relative to ferromagnetic fcc Ni, fcc Pd (ferromagnetic in r²SCAN, unlike the real metal; the moments lower that metal by about 10 meV per Pd atom) and trigonal Se.", "Our list of phases has no other structure of this formula, so none was compared."], "structure": {"cell": {"a": 10.437}, "sites": [["Ni", "4a", 0, 0, 0], ["Pd", "4c", 0.25, 0.25, 0.25], ["Pd", "16e", 0.6254, 0.6254, 0.6254], ["Se", "16e", 0.3848, 0.3848, 0.3848], ["Se", "16e", 0.8706, 0.8706, 0.8706]], "relaxed_in": "r²SCAN", "before_relaxation": {"source": "a calculated one from the Alexandria database", "space_group": "F-43m", "cell": {"a": 10.538}, "sites": [["Ni", "4a", 0, 0, 0], ["Pd", "4c", 0.25, 0.25, 0.25], ["Pd", "16e", 0.6256, 0.6256, 0.6256], ["Se", "16e", 0.385, 0.385, 0.385], ["Se", "16e", 0.8703, 0.8703, 0.8703]]}}, "values": {"formation_energy_eV_per_atom": -0.319, "energy_above_hull_meV_per_atom": 44, "cohesive_energy_eV_per_atom": 3.56, "band_gap_eV": 0.0, "states_at_fermi_level_per_eV_per_atom": 0.53, "unenhanced_sommerfeld_coefficient_mJ_per_K2_per_mol_of_atoms": 1.25, "density_g_per_cm3": 7.14, "volume_Å3_per_atom": 20.3, "magnetic_order": "none", "dimensions_of_bonding": 3, "is_polar": false, "nearest_neighbours_Å": {"Ni–Se": 2.34, "Pd–Se": 2.44}, "neighbours": {"Ni": "4 Se at 2.34 Å [NiSe₄ tetrahedron]", "Pd1": "4 Se at 2.44 Å [PdSe₄ tetrahedron]", "Pd2": "6 Se (3 at 2.52 and 3 at 2.56 Å) [PdSe₆ octahedron, angles 85 to 93°]", "Se1": "4 Pd (1 at 2.44 and 3 at 2.52 Å)", "Se2": "1 Ni at 2.34 Å and 3 Pd at 2.56 Å"}, "shortest_distances_of_other_pairs_Å": {"Pd–Pd": 3.68}, "lowest_mixture_of_other_formulas": [{"formula": "PdSe", "space_group": "P4_2/m", "share_of_atoms": 0.476, "formation_energy_eV_per_atom": -0.389, "structure_is_from": "the Materials Project"}, {"formula": "PdSe2", "space_group": "Pbca", "share_of_atoms": 0.357, "formation_energy_eV_per_atom": -0.325, "structure_is_from": "the Materials Project"}, {"formula": "Ni3Se4", "space_group": "Fd-3m", "share_of_atoms": 0.167, "formation_energy_eV_per_atom": -0.368, "structure_is_from": "the Materials Project"}], "energy_above_that_mixture_meV_per_atom": 44}, "notes_on_the_results": {"notes": ["Through its 4 Se, Ni shares corners with 12 Pd. Through its 4 Se, Pd1 shares corners with 12 Pd (Pd–Se–Pd 122°). Through its 6 Se, Pd2 shares edges with 6 Pd, and corners with 3 Ni and 3 Pd (Pd–Se–Pd 122°).", "No lower state came from starting with parallel or opposed spins. The first, coarse run had moments, which died in the relaxation."]}, "run_times": {"relaxation_and_ground_state": ["The learned potential PET-OMat, first guess at the structure, which DFT may not use (14 atoms): 9 s on 4 vCPUs (Intel Xeon).", "r²SCAN single point, 7 runs (14 atoms): from 14 s (5×5×5 k-mesh, light settings) to 36 s (5×5×5 k-mesh, spin-polarised, light settings) on 4 vCPUs (Intel Xeon), summing to 2.9 min.", "r²SCAN single point, 2 runs (28 atoms, 64 k-points, spin-polarised, light settings): 29 to 32 s each on 16 vCPUs (AMD EPYC).", "r²SCAN relaxation, 2 runs (14 atoms, 5×5×5 k-mesh, spin-polarised, 4 steps): 19 to 32 s each on 16 vCPUs.", "r²SCAN single point with band energies (14 atoms, 6×6×6 k-mesh, bands at 47 k-points): 24 s on 16 vCPUs (Intel Xeon).", "Together these used 48 vCPU-minutes."]}}